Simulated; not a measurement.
{"formula": "BaTe3", "space_group": "Pmm2", "property": "optical response and colour of a metal", "method": {"name": "r²SCAN+rVV10", "program": "dft", "known_error": "In our tests on 21 metals, its reflectance near 633 nm missed the measured one by 4 percentage points in the median, but by 19 to 28 in copper, TiN and AuAl₂, and in an earlier test by 38 in VN."}, "notes": ["The spectrum is that of independent particles, without local fields or spin–orbit coupling. The free electrons' damping isn't calculated, but taken as 0.1 eV. The transitions between bands are smeared by 0.1 eV, and their lifetimes, which would smooth peaks and dips, are left out.", "A reflectance is a flat surface's at normal incidence, and the colour is that of its mirror reflection in daylight. They and ε are means over polarisations. The film is free-standing and has that mean ε, and the sunlight is AM1.5G. The sphere is far smaller than the wavelength, and a value for a range is a mean over photon energy. The dip is the lowest clear local minimum from 390 to 750 nm, and its place is only rough.", "The lowest plasmon is taken as the first energy at which ε₁ rises through zero with an ε₂ under 2, or under 5 if that zero is sharp. The strongest peak of energy loss can lie far higher. Over 8 eV ε₁ often grazes zero, so the plasmon can be many eV wide, and another zero could have counted. Its energy hasn't been tested against measurement."], "structure": {"cell": {"a": 5.702, "b": 5.824, "c": 4.482}, "sites": [["Ba", "1a", 0, 0, 0], ["Te", "1b", 0, 0.5, 0.4891], ["Te", "1c", 0.5, 0, 0.5086], ["Te", "1d", 0.5, 0.5, 0.6754]], "relaxed_in": "r²SCAN+rVV10", "starting_structure": "a calculated one from the Alexandria database"}, "values": {"unscreened_plasma_energy_of_free_electrons_eV": 3.02, "least_unscreened_plasma_energy_over_polarisations_eV": 0.18, "polarisation_of_plasmon_and_onset": "along a", "lowest_plasmon_eV": 12.82, "interband_onset_eV": null, "reflectance_percent": {"450 nm": 28, "550 nm": 23, "633 nm": 29, "650 nm": 32}, "permittivity_at_633_nm": {"ε1": 1.9, "ε2": 3.3}, "dip_in_reflectance": {"wavelength_nm": 560, "reflectance_percent": 23}, "interband_ε2": {"0.5 eV": 40, "0.75 eV": 9.1, "1 eV": 5.7, "1.25 eV": 5.4, "1.5 eV": 4.1, "2 eV": 3.2, "3 eV": 11, "5 eV": 7.6}, "colour_CIELAB": {"L*": 57, "a*": 7, "b*": -6, "C*": 9}, "sunlight_absorbed_by_an_opaque_piece_percent": 56, "daylight_through_a_10_nm_film_percent": 67, "width_of_hyperbolic_range_eV": 1.29, "absorption_of_a_small_sphere_in_water_um2_per_um3": {"400 to 700 nm": 15, "700 to 1350 nm": 9.1}, "mean_interband_ε2_from_800_to_2500_nm": 9.0}, "ground_state": {"method": "r²SCAN+rVV10", "program": "dft", "energy_above_hull_meV_per_atom": 66, "magnetic_order": "none"}, "notes_on_the_results": {"notes": ["The free electrons' plasma energy is 3.02 eV (3.9 along a, 3.4 along b and 0.2 along c). The plasmon is given for light polarised along a, where the crystal conducts best. That polarisation's ε₁ first rises through zero at 1.99 eV, but with an ε₂ of 4.2 that is too damped to count as a plasmon. With such a loss a zero counts only if its width is under a fifth of its energy, and this one's width is 0.71 eV. The lowest zero that is sharp, or has little loss, is the plasmon at 12.82 eV.", "Up to 8 eV, the mean ε₂ of the transitions between bands has local peaks of 11 at 3.1 eV and 8.0 at 4.8 eV. For light polarised along a, the ε₂ of the transitions between bands is already over 1 at 0.3 eV, the lowest energy that is looked at, so no onset is given. A clear window, in which it stays under 1 just above the plasmon, is looked for only where the plasmon lies under 5 eV.", "At 633 nm, by axis, ε is −0.38 + 4.3i along a, −1.1 + 5.0i along b and 7.1 + 0.78i along c. Depending on the polarisation, it reflects 31% along a, 37% along b and 21% along c, a contrast of 16 points.", "Between 0.5 and 5 eV, a small sphere of it in water absorbs with its most prominent peak at 1.81 eV, where its cross-section for each volume is 26 μm² per μm³ and ε is −2.2 + 4.5i for the polarisation that absorbs most. By 5 eV that cross-section has risen further, to 52. The sphere's plasmon needs ε₁ near −3.5 and a small ε₂.", "From 0.35 eV to 1.64 eV the crystal is hyperbolic: ε₁ is negative for one polarisation and positive for another, and in both larger in size than ε₂. The loss matters least at 0.84 eV, where ε is −42 + 8.6i along a, −43 + 16i along b and 6.5 + 0.33i along c. Its lower end is set by the negative ε₁, and just beyond it ε is −268 + 297i along a. Its upper end is set by the negative ε₁, and just beyond it ε is −5.9 + 5.9i along b.", "The remaining notes are on the crystal's structure and ground state.", "The crystal lies 66 meV per atom above another structure of this formula, one from the Materials Project in space group P-42_1m."]}, "run_times": {"this_property": ["r²SCAN+rVV10 single point with independent-particle optics (4 atoms, 420 k-points, 210-point k-mesh for the optics, 75 bands, k·p interpolation between the k-points): 92 s on 4 vCPUs (Intel Xeon)."]}}